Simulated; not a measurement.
{"formula": "Na4CaSi2Te6", "space_group": "C2", "property": "relaxed structure and formation energy", "method": {"name": "r²SCAN+rVV10", "program": "dft"}, "notes": ["A learned potential took the relaxation's first steps, and DFT finished it. No distortion of lower symmetry was looked for, except any that an order of spins or orbitals brings, so the crystal may be unstable against one.", "The values with spin–orbit coupling rest on a further run, with no atom moved. All the others leave it out.", "The hull is built from a list of measured and predicted phases of these elements, in the same method. Most of those were relaxed by a learned potential and then loosely by DFT, which in a few left the potential's cell as it was.", "A label such as Na1 counts that element's sites, in the structure's order.", "The formation energy is relative to bcc Na, fcc Ca, diamond Si and trigonal Te.", "Our list of phases has no other structure of this formula, so none was compared.", "The gap in r²SCAN+rVV10 is typically 20 to 30% too narrow, by our tests.", "With spin–orbit coupling a gap in r²SCAN+rVV10 is usually too narrow, so it needn't be nearer the real one than the gap without."], "values": {"formation_energy_eV_per_atom": -0.93, "energy_above_hull_meV_per_atom": 0, "cohesive_energy_eV_per_atom": 3.35, "band_gap_eV": 2.28, "gap_is_direct": false, "least_direct_gap_eV": 2.32, "density_g_per_cm3": 4.05, "volume_Å3_per_atom": 30.07, "magnetic_order": "none", "formation_energy_with_spin_orbit_eV_per_atom": -0.923, "band_gap_with_spin_orbit_eV": 2.11, "least_direct_gap_with_spin_orbit_eV": 2.22, "dimensions_of_bonding": 3, "is_polar": true, "nearest_neighbours_Å": {"Si–Si": 2.34, "Si–Te": 2.51, "Na–Te": 3.17, "Ca–Te": 3.18}, "neighbours": {"Na1, Na2, Na3 and Na4": "6 Te at 3.17 to 3.33 Å [NaTe₆ octahedron, angles 80 to 100°]", "Ca": "6 Te (4 at 3.18 and 2 at 3.19 Å) [CaTe₆ octahedron, angles 87 to 96°]", "Si": "1 Si at 2.34 Å and 3 Te (2 at 2.51 and 1 at 2.52 Å) [SiTe₃, with angles of 111°]", "Te1, Te2 and Te3": "1 Si at 2.51 to 2.52 Å, 4 Na at 3.17 to 3.33 Å and 1 Ca at 3.18 to 3.19 Å"}, "shortest_distances_of_other_pairs_Å": {"Na–Si": 3.77}, "lowest_mixture_of_other_formulas": [{"formula": "Na4Si2Te5", "space_group": "P-1", "share_of_atoms": 0.846, "formation_energy_eV_per_atom": -0.73, "structure_is_by_analogy": true}, {"formula": "CaTe", "space_group": "Fm-3m", "share_of_atoms": 0.154, "formation_energy_eV_per_atom": -1.927, "structure_is_from": "the Materials Project"}], "energy_above_that_mixture_meV_per_atom": -15}, "structure": {"cell": {"a": 7.537, "b": 13.039, "c": 8.341, "beta": 107.5}, "sites": [["Na", "2a", 0, 0, 0], ["Na", "2a", 0, 0.3266, 0], ["Na", "2a", 0, 0.6615, 0], ["Na", "2b", 0, 0.1628, 0.5], ["Ca", "2b", 0, 0.4954, 0.5], ["Si", "4c", 0.0484, 0.8295, 0.6473], ["Te", "4c", 0.2343, 0.6684, 0.7419], ["Te", "4c", 0.2375, 0.8326, 0.2577], ["Te", "4c", 0.2444, 0.9868, 0.7426]], "relaxed_in": "r²SCAN+rVV10", "before_relaxation": {"source": "a guess, made by putting other elements into another crystal's structure, and relaxing or resizing it with learned potentials", "space_group": "C2", "cell": {"a": 7.568, "b": 13.099, "c": 8.377, "beta": 107.54}, "sites": [["Na", "2a", 0, 0, 0], ["Na", "2a", 0, 0.3251, 0], ["Na", "2a", 0, 0.66, 0], ["Na", "2b", 0, 0.1629, 0.5], ["Ca", "2b", 0, 0.4939, 0.5], ["Si", "4c", 0.0486, 0.8287, 0.6469], ["Te", "4c", 0.2334, 0.6678, 0.7406], ["Te", "4c", 0.2358, 0.8322, 0.2573], ["Te", "4c", 0.2445, 0.9854, 0.7422]]}}, "notes_on_the_results": {"notes": ["Through their 6 Te, Na1 to Na3 each share edges with 8 Na, 2 Ca and 2 Si, and corners with 2 Na (Na–Te–Na 175 to 176°), 2 Ca and 2 Si. Through its 6 Te, Na4 shares edges with 6 Na and 3 Ca, and corners with 6 Na (Na–Te–Na 175 to 176°) and 6 Si. Through its 6 Te, Ca shares edges with 9 Na, and corners with 6 Na and 6 Si. Through its 3 Te, Si shares edges with 3 Na, and corners with 6 Na and 3 Ca.", "The relaxed crystal is itself among the listed phases, one built by analogy with a form of Na₄EuSi₂Te₆.", "No moments survive from a start with parallel spins.", "The band gap is indirect, from a point near k = (0.29, 1, −0.27) to a point near k = (0.35, 1, −0.01). At their nearest, the two edges' k-points lie 0.22 Å⁻¹ apart. The least direct gap lies at a point near k = (0.35, 1, −0.01). Here k is in the reciprocal axes of the conventional cell."], "on_the_method": {"known_error": "On compounds with a large volume per atom in our tests, it missed measured formation enthalpies by 0.06 eV per atom and volumes by 1.7% on average. Its competing phases and elements may have used any of our builds. Put on one zero, their energies agreed within 0.13 meV per atom in nine of ten, but about one magnetic run in fifty ended in another state."}}, "run_times": {"relaxation_and_ground_state": ["The learned potential PET-MAD, first guess at the structure, which DFT may not use (13 atoms): 13 s on 4 vCPUs (AMD EPYC).", "r²SCAN+rVV10 single point, 2 runs (13 atoms, 3×3×3 k-mesh): 15 s and 36 s (spin-polarised) on 4 vCPUs (Intel Xeon).", "r²SCAN+rVV10 single point (13 atoms, 100 k-points): 8 s on 16 vCPUs (AMD EPYC).", "r²SCAN+rVV10 relaxation (13 atoms, 3×3×3 k-mesh, 5 steps): 10 s on 16 vCPUs (AMD EPYC).", "r²SCAN+rVV10 single point with band energies, 2 runs (13 atoms, 3×3×3 k-mesh): 9 s (bands at 26 k-points) and 43 s (bands at 78 k-points) on 16 vCPUs.", "r²SCAN+rVV10+SOC single point with band energies, 2 runs (13 atoms, 3×3×3 k-mesh): 15 s (with a search for the band edges over many further k-points) and 16 s (bands at 11 k-points) on 16 vCPUs (AMD EPYC).", "Together these used 31 vCPU-minutes."]}}